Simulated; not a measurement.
{"formula": "Hf2SnB", "space_group": "P6_3/mmc", "property": "electric field gradients and quadrupole couplings", "method": {"name": "r²SCAN", "program": "dft", "known_error": "In our tests on 74 crystals, 83 quadrupole couplings of various elements lay typically 10% from the measured ones, and within 25% four times in five, though small ones can be far off."}, "notes": ["The gradients are for atoms at rest. Vzz is the tensor's principal value of largest size. A coupling is the size of eQVzz/h, for the isotope's tabulated quadrupole moment Q (Stone, IAEA, INDC(NDS)-0833, 2021).", "Spin–orbit coupling is left out, which can move the gradients at and beside Hf and Sn. In our tests it moved some heavy elements' by next to nothing, and Bi's in Bi₂Se₃ by over half."], "caution": "Some of these results are doubtful; see the notes after them.", "values": {"sites": {"Hf": {"Vzz_1e21_V_per_m2": 8.97, "asymmetry": 0.0, "isotope": "177Hf", "quadrupole_coupling_size_MHz": 731, "highest_NQR_line_MHz": 157}, "Sn": {"Vzz_1e21_V_per_m2": -32.8, "asymmetry": 0.0}, "B": {"Vzz_1e21_V_per_m2": 0.19, "asymmetry": 0.0, "Vzz_axis": "along c", "isotope": "11B", "quadrupole_coupling_size_MHz": 0.182, "highest_NQR_line_MHz": 0.091}}}, "structure": {"cell": {"a": 3.437, "c": 14.573}, "sites": [["Hf", "4f", "1/3", "2/3", 0.586], ["Sn", "2c", "1/3", "2/3", 0.25], ["B", "2a", 0, 0, 0]], "relaxed_in": "r²SCAN", "starting_structure": "a calculated one from the Open Quantum Materials Database"}, "ground_state": {"method": "r²SCAN", "program": "dft", "energy_above_hull_meV_per_atom": 72, "magnetic_order": "none"}, "notes_on_the_results": {"notes": ["By Löwdin's projections, B's p orbital along the axis of Vzz holds 0.97 electrons, and the two across it 0.93 each on average. These counts move charge from anions to cations, so they compare only between sites with like neighbours, and to about 0.03 electron. In our tests an imbalance of under 0.2 electron followed the gradient poorly.", "At Hf and Sn, a coarser mesh of k-points may change the gradient by up to a quarter, or by 0.04 × 10²¹ V/m² where it is small."]}, "run_times": {"this_property": ["r²SCAN single point with electric field gradients (8 atoms, 3,456 k-points): 14 s on 16 vCPUs (AMD EPYC).", "r²SCAN single point with electric field gradients (8 atoms, 1,805 k-points): 23 s on 4 vCPUs (AMD EPYC).", "r²SCAN single point (8 atoms, 784 k-points): 21 s on 4 vCPUs (AMD EPYC).", "Together these used 6.7 vCPU-minutes."]}}